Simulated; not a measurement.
{"formula": "Na2CuZnF8", "space_group": "Cmmm", "property": "band gap", "method": {"name": "HSE06, without phonons or spin–orbit coupling", "program": "dft", "known_error": "In our tests on 44 magnetic insulators of 3d metals, HSE06 missed the measured gap, mostly an edge of absorption, by 0.7 eV on average, and was usually too wide."}, "notes": ["The least direct gap is taken within one spin.", "HSE06's band edges were sought on its k-mesh, at points where the ground state's bands lie at or near their edges, and where its own levels pointed to a narrower gap. So a place that symmetry doesn't fix is usually taken from those bands, and is only rough.", "HSE06 can hold up moments and open a false gap in a compound of more than divalent copper that is really a metal.", "Coordinates of k are in the reciprocal axes of the conventional cell.", "The remaining notes are on the crystal's structure and ground state.", "Without a U, r²SCAN can turn an insulating oxide or halide with moments into a metal.", "r²SCAN can give a metal moments that are too large, or that the real one lacks, and can choose the wrong order."], "caution": "The crystal's structure or ground state is in some doubt; see the notes after the results.", "structure": {"cell": {"a": 6.762, "b": 7.089, "c": 6.234}, "sites": [["Na", "4k", 0, 0, 0.2477], ["Cu", "2b", 0.5, 0, 0], ["Zn", "2c", 0.5, 0, 0.5], ["F", "4g", 0.2329, 0, 0], ["F", "4h", 0.2289, 0, 0.5], ["F", "8n", 0, 0.325, 0.232]], "relaxed_in": "r²SCAN", "starting_structure": "a calculated one from the Alexandria database"}, "values": {"band_gap_eV": 0.53, "gap_type": "indirect", "valence_top_at": "zone-boundary point k = (0.5, 0.5, 0.5)", "conduction_bottom_at": "Γ", "least_direct_gap_eV": 0.81, "least_direct_gap_at": "near k = (0, 0.45, 0.5)"}, "ground_state": {"method": "r²SCAN", "program": "dft", "energy_above_hull_meV_per_atom": 48, "band_gap_eV": 0.0, "magnetic_order": "ferromagnetic", "kind_of_order_is_decided_in_this_method": false}, "notes_on_the_results": {"notes": ["Both edges belong to the majority spin.", "The structure was relaxed as a metal's, since r²SCAN leaves it no gap.", "The remaining notes are on the crystal's structure and ground state.", "The crystal's relaxation began in space group C2/m with 12 atoms in the primitive cell, and ended within 0.03 Å of the higher symmetry of space group Cmmm.", "The magnetic order is undecided, since the lowest states are too close to rank with confidence.", "The ground state's Fermi level lies about 0.2 eV below a gap of about 1.1 eV, with 1 hole between them for every 12 atoms."]}, "run_times": {"this_property": ["HSE06 single point with band energies, 3 runs (12 atoms, 108 k-points, spin-polarised): from 72 s (bands at 14 k-points) to 86 s (bands at 7 k-points) on 16 vCPUs (Intel Xeon), summing to 4.0 min.", "PBEsol+U single point, 6 runs (12 atoms, 18 k-points, spin-polarised): 7 to 10 s each on 4 vCPUs (Intel Xeon), summing to 48 s.", "PBEsol+U search for the lowest filling of the orbitals (12 atoms, 18 k-points, spin-polarised, light settings): 8 s on 4 vCPUs (Intel Xeon).", "Together these used 68 vCPU-minutes."]}}